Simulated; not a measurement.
{"formula": "PtTi4S8", "space_group": "C2/m", "property": "surface energy and work function", "of": {"face": "(2 0 -1)", "termination": "half a plane of Pt, with 3 S at 1.46 Å beneath it as cut"}, "method": {"name": "r²SCAN on a slab", "program": "dft", "known_error": "In our r²SCAN tests, work functions were 0.2 eV too low on average and up to 0.7 (37 faces of 16 crystals), and five elements' mean surface energies within 21% of measurement; compounds' are untested."}, "notes": ["The surface stress is rough: in our test on one face of a metal, it went from 0.8 to 1.9 N/m with the mesh and the thickness.", "The cut leaves half of one plane on each side, and a face that ends in a whole plane can have very different values.", "The cut breaks 7.4 Pt–S (2.46 to 2.48 Å) and 2.5 Pt–Ti (3.01 Å) bonds per nm², for the two new faces together.", "The slab is bare and stoichiometric. A learned potential (PET-OMat) chose its cut and starting positions, from which r²SCAN relaxed it. A reconstruction may have been missed, and no other thickness was tried.", "The values leave out spin–orbit coupling."], "caution": "Some of these results are doubtful; see the notes after them.", "values": {"surface_energy_J_per_m2": 0.34, "work_function_eV": 5.57, "tensile_surface_stress_averaged_over_directions_N_per_m": -1.6, "outer_atoms_move_out_from_slab_middle_A": {"Pt": -1.2}}, "structure": {"cell": {"a": 11.62, "b": 6.881, "c": 8.194, "beta": 133.85}, "sites": [["Pt", "2a", 0, 0, 0], ["Ti", "4h", 0, 0.2598, 0.5], ["Ti", "4i", 0.2606, 0, 0.0036], ["S", "4i", 0.0308, 0, 0.3284], ["S", "4i", 0.4592, 0, 0.6686], ["S", "8j", 0.212, 0.2477, 0.1713]], "relaxed_in": "r²SCAN", "starting_structure": "a guess, made by putting other elements into another crystal's structure, and relaxing or resizing it with learned potentials", "slab": {"atoms": 52, "thickness_A": 11.6, "surface_cell": {"a": 6.84, "b": 11.89, "gamma": 90.4}}}, "ground_state": {"method": "r²SCAN", "program": "dft", "energy_above_hull_meV_per_atom": 37, "magnetic_order": "none"}, "notes_on_the_results": {"notes": ["Relaxing moves Pt atoms by up to 1.6 Å, so the values are of a face that has rearranged, and may no longer end as it was cut.", "The atoms of so soft a crystal can stay where the learned potential left them, with forces under the limit, so the outer atoms' moves are unsure."]}, "run_times": {"this_property": ["The learned potential PET-OMat, first guess at the structure, which DFT may not use (13 atoms): 13 s on 4 vCPUs (AMD EPYC).", "The learned potential PET-OMat, screening and relaxations of candidate slabs, 3 runs (at most 112 atoms): from 65 s (1 face) to 6.1 min (13 faces) on 16 vCPUs, summing to 8.6 min.", "r²SCAN relaxation in a fixed cell, 4 runs (cell with vacuum): from 34 s (26 atoms, 36 k-points, 6 steps) to 8.1 min (104 atoms, 12 k-points, 8 steps) on 16 vCPUs, summing to 13 min.", "r²SCAN single point, 8 runs: from 17 s (26 atoms, 64 k-points, cell with vacuum) to 2.3 min (52 atoms, 40 k-points, cell with vacuum) on 16 vCPUs, summing to 8.6 min.", "Together these used 7.9 vCPU-hours.", "These runs were for 4 cuts of its faces together."]}}